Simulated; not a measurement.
{"formula": "Na4Sc3AlO8", "space_group": "R-3m", "property": "band gap", "method": {"name": "HSE06, without phonons or spin–orbit coupling, but for the values that name the coupling", "program": "dft", "known_error": "In our tests on crystals other than halides to which it gave 4 to 6 eV, HSE06 missed 14 measured band gaps by 0.4 eV on average, nearly always too narrow, and 28 edges of absorption by as much, either way."}, "notes": ["Whether the gap is direct is left open, since the calculated cell is nearly 4 copies of a smaller one, whose bands it folds together."], "values": {"band_gap_eV": 5.6, "gap_type": null, "least_direct_gap_eV": null, "band_gap_with_spin_orbit_eV": 5.58}, "structure": {"cell": {"a": 6.18, "c": 16.121}, "sites": [["Na", "3a", 0, 0, 0], ["Na", "9e", 0.5, 0, 0], ["Sc", "9d", 0.5, 0, 0.5], ["Al", "3b", 0, 0, 0.5], ["O", "6c", 0, 0, 0.2351], ["O", "18h", 0.1577, 0.8423, 0.5664]], "relaxed_in": "r²SCAN", "starting_structure": "a calculated one from the Alexandria database"}, "ground_state": {"method": "r²SCAN", "program": "dft", "energy_above_hull_meV_per_atom": 50, "band_gap_eV": 4.46, "magnetic_order": "none"}, "notes_on_the_results": {"notes": ["The gap with spin–orbit coupling is HSE06's, less the 0.02 eV that the coupling takes from the gap in r²SCAN on this structure."]}, "run_times": {"this_property": ["HSE06 single point with band energies (16 atoms, 3×3×3 k-mesh, bands at 4 k-points): 8 s on 16 vCPUs (AMD EPYC).", "r²SCAN+SOC single point with band energies (16 atoms, 4×4×4 k-mesh, with a search for the band edges over many further k-points): 4 s on 16 vCPUs (AMD EPYC).", "Together these used 3.2 vCPU-minutes.", "Of these, the runs added for a study of the band edges with spin–orbit coupling (methods run: r²SCAN+SOC) used 64 vCPU-seconds.", "A calculation may also rest on runs that weren't added for it."]}}